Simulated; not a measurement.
{"formula": "Ca8Rh2Sn", "space_group": "C2/m", "property": "Mössbauer parameters", "of": {"nucleus": "119Sn"}, "method": {"name": "r²SCAN", "program": "dft", "known_error": "In our tests its isomer shifts missed 27 measured ones by 0.12 mm/s on average, and its splittings were typically a quarter off, and too large for tin(II)."}, "notes": ["The parameters are for atoms at rest. Velocities are for the γ ray of 23.87 keV. The splitting has the sign of eQVzz, for the excited level's tabulated quadrupole moment Q of −132 mb (Stone, IAEA, INDC(NDS)-0833, 2021).", "The isomer shift is against CaSnO₃ or SnO₂, from the density at the nucleus by a straight line that is fitted to the measured shifts of 27 sites. How well it ranks similar crystals hasn't been tested.", "Spin–orbit coupling is left out, which can move the gradients at and beside Sn. In our tests it moved some heavy elements' by next to nothing, and Bi's in Bi₂Se₃ by over half."], "values": {"sites": {"Sn": {"isomer_shift_mm_per_s": 1.86, "quadrupole_splitting_mm_per_s": -0.67, "Vzz_1e21_V_per_m2": 7.68, "asymmetry": 0.59, "Vzz_axis": "along c"}}}, "structure": {"cell": {"a": 9.113, "b": 13.453, "c": 5.526, "beta": 103.36}, "sites": [["Ca", "4g", 0, 0.2454, 0], ["Ca", "4i", 0.3791, 0, 0.2015], ["Ca", "8j", 0.1931, 0.1345, 0.5765], ["Rh", "4h", 0, 0.3178, 0.5], ["Sn", "2a", 0, 0, 0]], "relaxed_in": "r²SCAN", "starting_structure": "a calculated one from the Alexandria database"}, "ground_state": {"method": "r²SCAN", "program": "dft", "energy_above_hull_meV_per_atom": 71, "magnetic_order": "none"}, "notes_on_the_results": {"notes": ["By Löwdin's projections, Sn's valence shell holds 1.50 s and 3.65 p electrons, of which the p orbital along the axis of Vzz holds 1.18 electrons, and the two across it 1.23 each on average. These counts move charge from anions to cations, so they compare only between sites with like neighbours, and to about 0.03 electron. In our tests an imbalance of under 0.2 electron followed the gradient poorly. In a few test crystals an s electron was worth about +3.6 mm/s of shift, and a p electron −0.4."]}, "run_times": {"this_property": ["r²SCAN single point with electric field gradients, 2 runs (11 atoms): 7 s (288 k-points) and 24 s (588 k-points) on 16 vCPUs.", "r²SCAN single point (11 atoms, 288 k-points): 21 s on 16 vCPUs (Intel Xeon).", "Together these used 14 vCPU-minutes."]}}